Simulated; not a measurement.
{"formula": "Ta2Nb4C3P3", "space_group": "C2/c", "property": "electric field gradients and quadrupole couplings", "method": {"name": "r²SCAN", "program": "dft", "known_error": "In our tests on 74 crystals, 83 quadrupole couplings of various elements lay typically 10% from the measured ones, and within 25% four times in five, though small ones can be far off."}, "notes": ["The gradients are for atoms at rest. Vzz is the tensor's principal value of largest size. A coupling is the size of eQVzz/h, for the isotope's tabulated quadrupole moment Q (Stone, IAEA, INDC(NDS)-0833, 2021). A site's number counts its element's sites in the structure's order.", "Spin–orbit coupling is left out, which can move the gradients at and beside Ta. In our tests it moved some heavy elements' by next to nothing, and Bi's in Bi₂Se₃ by over half."], "structure": {"cell": {"a": 9.908, "b": 5.723, "c": 11.978, "beta": 106}, "sites": [["Ta", "8f", 0.0516, 0.0847, 0.9007], ["Nb", "8f", 0.1166, 0.4199, 0.0994], ["Nb", "8f", 0.2152, 0.415, 0.4006], ["C", "4c", 0.25, 0.25, 0], ["C", "8f", 0.0813, 0.244, 0.5001], ["P", "4e", 0, 0.5837, 0.25], ["P", "8f", 0.1664, 0.0834, 0.2496]], "relaxed_in": "r²SCAN", "starting_structure": "a calculated one from the Open Quantum Materials Database"}, "values": {"sites": {"Ta": {"Vzz_1e21_V_per_m2": 2.05, "asymmetry": 0.36, "isotope": "181Ta", "quadrupole_coupling_size_MHz": 157, "highest_NQR_line_MHz": 33.3}, "Nb1": {"Vzz_1e21_V_per_m2": 0.74, "asymmetry": 0.31, "Vzz_axis": "at 86° to its shortest bond (to C)", "isotope": "93Nb", "quadrupole_coupling_size_MHz": 5.7, "highest_NQR_line_MHz": 0.943}, "Nb2": {"Vzz_1e21_V_per_m2": 0.72, "asymmetry": 0.27, "Vzz_axis": "at 86° to its shortest bond (to C)", "isotope": "93Nb", "quadrupole_coupling_size_MHz": 5.6, "highest_NQR_line_MHz": 0.927}, "C1": {"Vzz_1e21_V_per_m2": 0.38, "asymmetry": 0.31}, "C2": {"Vzz_1e21_V_per_m2": 0.36, "asymmetry": 0.18}, "P1": {"Vzz_1e21_V_per_m2": -1.15, "asymmetry": 0.18}, "P2": {"Vzz_1e21_V_per_m2": -1.18, "asymmetry": 0.16}}}, "ground_state": {"method": "r²SCAN", "program": "dft", "energy_above_hull_meV_per_atom": 31, "magnetic_order": "none"}, "notes_on_the_results": {"notes": ["By Löwdin's projections, Nb1's d orbitals hold 4.18 electrons, and dxy + dx²−y² − (dxz + dyz)/2 − dz² is +0.02, with z along the axis of Vzz; Nb2's d orbitals hold 4.18 electrons, and dxy + dx²−y² − (dxz + dyz)/2 − dz² is +0.02, with z along the axis of Vzz. These counts move charge from anions to cations, so they compare only between sites with like neighbours, and to about 0.03 electron. A positive imbalance makes Vzz more positive, but uneven p orbitals, which aren't counted, often outweigh it.", "At Ta, C1, C2, P1 and P2, a coarser mesh of k-points may change the gradient by up to a quarter, or by 0.04 × 10²¹ V/m² where it is small."]}, "run_times": {"this_property": ["r²SCAN single point with electric field gradients, 2 runs (24 atoms): 22 s (288 k-points) and 43 s (605 k-points) on 16 vCPUs.", "r²SCAN single point (24 atoms, 288 k-points): 42 s on 16 vCPUs (Intel Xeon).", "Together these used 29 vCPU-minutes."]}}